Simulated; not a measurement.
{"property": "how strain changes a point defect's energies", "host": "rock-salt TiN", "formula": "TiN", "defect": "C on a site of N", "symbol": "C_N", "method": "Plane-wave PAW DFT, in a supercell of 128 sites with 6×6×6 k-points, Methfessel–Paxton smearing of 0.2 eV and the defect's own symmetry, at 0 K and without vibrations, dispersion or spin–orbit coupling. It started on that site and was rattled and relaxed, and no other site was searched. PBEsol relaxed the atoms to 0.005 eV/Å without strain, and to 0.01 at each strain of the series. r²SCAN and RPBE each moved the atoms again, without strain. Each method has its own lattice and elastic constants, and its cutoff's middle is 510 eV in PBEsol, 570 eV in r²SCAN and 510 eV in RPBE. Each relaxed cell was searched for lower electronic states of that symmetry. A strained one starts from the unstrained structure and magnetic order, so another form may come lower under strain. Dipoles come from the stress less the perfect supercell's, averaged over the defect's own symmetry.", "known_error": "On about 4×4×4 k-points the main method (PBEsol, or RPBE in Fe, Co and Ni) missed 63 measured volumes of solutes and vacancies in elemental metals by just over 25% of their mean size on average, with every clear sign right, which narrowly fails a mark that was set beforehand. It was worst in iron and for both vacancies that were checked, whose contractions came out about twice the measured ones. No compound was checked. The series' departures from straight lines depend on the k-mesh, and are unsure.", "definitions": "Strain and stress are positive in tension. The conventional cell's a lies along x and its b in the plane of x and y, and tensors are listed as xx, yy, zz, yz, xz and xy. The elastic dipole is minus the formation energy's slope in the strain, with the atoms' chemical potentials fixed. The relaxation volume is that energy's slope in the pressure, where 1 Å³ is 6.24 meV/GPa. It's the crystal's change of volume at a fixed number of sites. An atom's listed neighbours are only its nearest, and may leave out bonds that are over about a tenth longer. Under biaxial strain the crystal is a film on the named plane with a free face, and under uniaxial stress a bar along the named direction with free sides, both by linear elasticity.", "notes": [], "host_crystal": {"space_group": "Fm-3m", "a_b_c_Å": {"PBEsol": [4.204, 4.204, 4.204], "r²SCAN": [4.232, 4.232, 4.232], "RPBE": [4.274, 4.274, 4.274]}, "volume_per_atom_Å3": {"PBEsol": 9.29, "r²SCAN": 9.47, "RPBE": 9.76}, "bulk_modulus_GPa": {"PBEsol": 301, "r²SCAN": 296, "RPBE": 262}, "elastic_constants_in_PBEsol_GPa": {"C11": 644, "C12": 129, "C44": 173}}, "structure_in_PBEsol": {"point_group_within_0.04_Å": "m-3m", "in_words": "One C has 6 Ti at 2.09 Å, and lies on a site of N, which in the perfect crystal has 6 neighbours at a mean 2.10 Å.", "nearest_atoms_Å": ["C 0.00 0.00 0.00", "Ti -2.09 0.00 0.00", "Ti 0.00 0.00 -2.09", "Ti 0.00 2.09 0.00", "Ti 0.00 -2.09 0.00", "Ti 0.00 0.00 2.09", "Ti 2.09 0.00 0.00"]}, "Bader_charges_and_volumes_in_PBEsol": "C -1.82 e and 11.4 Å³; the perfect host's N -1.73 e and 10.8 Å³; the perfect host's Ti +1.73 e and 7.8 Å³", "elastic_dipole_eV": {"PBEsol": [2.2, 2.2, 2.2, 0.0, 0.0, 0.0], "r²SCAN": [2.3, 2.3, 2.3, 0.0, 0.0, 0.0], "RPBE": [1.9, 1.9, 1.9, 0.0, 0.0, 0.0]}, "relaxation_volume_Å3": {"PBEsol": 1.2, "r²SCAN": 1.3, "RPBE": 1.2}, "slopes_of_the_formation_energy": {"meV_per_%_of_biaxial_strain": {"(0 0 1)": {"PBEsol": -35, "r²SCAN": -36, "RPBE": -30}}, "meV_per_%_of_strain_under_uniaxial_stress": {"[1 0 0]": {"PBEsol": -15, "r²SCAN": -15, "RPBE": -12}}}, "agreement_of_the_methods": "Each of the defect's volumes and slopes has 3 methods. Of the 3 that aren't close to zero, they agree on every sign, and their range is a median 18% of the largest size.", "series_in_PBEsol": {"hydrostatic_pressure": {"volume_change_%": [-1.5, 0.0, 1.5], "pressure_GPa": [4.67, 0.0, -4.36], "defect": {"change_in_formation_energy_meV": [33, 0, -32], "mean_distance_from_C_to_its_6_nearest_Ti_Å": [2.081, 2.091, 2.1]}}, "biaxial_strain_on_(0 0 1)": {"strain_%": [-2.0, -1.0, 0.0, 1.0, 2.0], "stress_GPa": [-16.43, -7.69, 0.0, 6.76, 12.67], "volume_change_per_unit_strain": 1.6, "defect": {"change_in_formation_energy_meV": [75, 36, 0, -33, -64], "mean_distance_from_C_to_its_6_nearest_Ti_Å": [2.07, 2.08, 2.091, 2.1, 2.11]}}, "uniaxial_stress_along_[1 0 0]": {"strain_%": [-1.0, 0.0, 1.0], "stress_GPa": [-6.35, 0.0, 5.67], "volume_change_per_unit_strain": 0.67, "defect": {"change_in_formation_energy_meV": [16, 0, -14], "mean_distance_from_C_to_its_6_nearest_Ti_Å": [2.086, 2.091, 2.094]}}}, "run_times": ["PBEsol relaxation, in the DFT code (128 atoms): 51 s on 32 vCPUs (AMD EPYC).", "PBEsol relaxation and search for lower states of the perfect supercell, in the DFT code (128 atoms): 64 s on 32 vCPUs (AMD EPYC).", "PBEsol relaxation and search for lower states, in the DFT code (128 atoms): 328 s on 32 vCPUs (AMD EPYC).", "PBEsol relaxations and searches for lower states under strain of the perfect supercell, in the DFT code, 3 runs (128 atoms): 137 to 483 s each on 32 vCPUs (AMD EPYC).", "PBEsol relaxations and searches for lower states under strain, in the DFT code, 3 runs (128 atoms): 587 to 1,382 s each on 32 vCPUs (AMD EPYC, Intel Xeon).", "r²SCAN relaxation and search for lower states of the perfect supercell, in the DFT code (128 atoms): 95 s on 32 vCPUs (AMD EPYC).", "r²SCAN relaxation and search for lower states, in the DFT code (128 atoms): 494 s on 32 vCPUs (AMD EPYC).", "RPBE relaxation and search for lower states of the perfect supercell, in the DFT code (128 atoms): 60 s on 32 vCPUs (AMD EPYC).", "RPBE relaxation and search for lower states, in the DFT code (128 atoms): 254 s on 32 vCPUs (AMD EPYC)."]}